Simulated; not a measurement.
{"formula": "Sc3Mo3Ru10B4", "space_group": "Amm2", "property": "Mössbauer parameters", "of": {"nucleus": "99Ru"}, "method": {"name": "r²SCAN", "program": "dft", "known_error": "In our tests its isomer shifts missed 11 measured ones by 0.06 mm/s on average, of a range of 1.9."}, "notes": ["The parameters are for atoms at rest. Velocities are for the γ ray of 89.4 keV. The coupling is eQVzz, for the excited level's tabulated quadrupole moment Q of +231 mb (Stone, IAEA, INDC(NDS)-0833, 2021). A site's number counts its element's sites in the structure's order.", "The isomer shift is against Ru metal, from the density at the nucleus by a straight line that is fitted to the measured shifts of 11 sites. Four of those are complex ions, which we calculated in salts of our own choice. We haven't compared this nucleus's calculated couplings with measured ones.", "Where the asymmetry is near 1, the signs and Vzz's axis say little."], "structure": {"cell": {"a": 3.007, "b": 13.211, "c": 13.275}, "sites": [["Sc", "2a", 0, 0, 0], ["Sc", "4d", 0, 0.1744, 0.3236], ["Mo", "2a", 0, 0, 0.6486], ["Mo", "4d", 0, 0.2464, 0.0736], ["Ru", "2b", 0.5, 0, 0.327], ["Ru", "2b", 0.5, 0, 0.8183], ["Ru", "4e", 0.5, 0.1037, 0.5089], ["Ru", "4e", 0.5, 0.1075, 0.1482], ["Ru", "4e", 0.5, 0.1721, 0.7138], ["Ru", "4e", 0.5, 0.1781, 0.9299], ["B", "2a", 0, 0, 0.2054], ["B", "2a", 0, 0, 0.446], ["B", "4d", 0, 0.1223, 0.8243]], "relaxed_in": "r²SCAN", "starting_structure": "a guess, made by putting other elements into another crystal's structure, and relaxing or resizing it with learned potentials"}, "values": {"sites": {"Ru1": {"isomer_shift_mm_per_s": -0.12, "quadrupole_coupling_mm_per_s": -0.4, "Vzz_1e21_V_per_m2": -5.11, "asymmetry": 0.27, "Vzz_axis": "along c"}, "Ru2": {"isomer_shift_mm_per_s": -0.11, "quadrupole_coupling_mm_per_s": -0.51, "Vzz_1e21_V_per_m2": -6.59, "asymmetry": 0.82, "Vzz_axis": "along b"}, "Ru3": {"isomer_shift_mm_per_s": -0.1, "quadrupole_coupling_mm_per_s": -0.4, "Vzz_1e21_V_per_m2": -5.19, "asymmetry": 0.39, "Vzz_axis": "at 53° to its shortest bond (to B)"}, "Ru4": {"isomer_shift_mm_per_s": -0.1, "quadrupole_coupling_mm_per_s": -0.13, "Vzz_1e21_V_per_m2": -1.73, "asymmetry": 0.08, "Vzz_axis": "at 54° to its shortest bond (to B)"}, "Ru5": {"isomer_shift_mm_per_s": -0.12, "quadrupole_coupling_mm_per_s": 0.22, "Vzz_1e21_V_per_m2": 2.79, "asymmetry": 0.44, "Vzz_axis": "along a"}, "Ru6": {"isomer_shift_mm_per_s": -0.1, "quadrupole_coupling_mm_per_s": 0.13, "Vzz_1e21_V_per_m2": 1.67, "asymmetry": 0.12, "Vzz_axis": "at 63° to its shortest bond (to B)"}}, "mean_isomer_shift_mm_per_s": -0.1}, "ground_state": {"method": "r²SCAN", "program": "dft", "energy_above_hull_meV_per_atom": 0, "magnetic_order": "none"}, "notes_on_the_results": {"notes": ["By Löwdin's projections, Ru1's d orbitals hold 7.30 electrons, and dxy + dx²−y² − (dxz + dyz)/2 − dz² is +0.26, with z along the axis of Vzz; Ru2's d orbitals hold 7.23 electrons, and dxy + dx²−y² − (dxz + dyz)/2 − dz² is +0.15, with z along the axis of Vzz; Ru3's d orbitals hold 7.24 electrons, and dxy + dx²−y² − (dxz + dyz)/2 − dz² is −0.03, with z along the axis of Vzz. These counts move charge from anions to cations, so they compare only between sites with like neighbours, and to about 0.03 electron. A positive imbalance makes Vzz more positive, but uneven p orbitals, which aren't counted, often outweigh it."]}, "run_times": {"this_property": ["r²SCAN single point with electric field gradients, 2 runs (20 atoms): 28 s (320 k-points) and 50 s (704 k-points) on 16 vCPUs (AMD EPYC).", "r²SCAN single point (20 atoms, 320 k-points): 38 s on 16 vCPUs (AMD EPYC).", "Together these used 31 vCPU-minutes."]}}